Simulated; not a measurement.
{"material": "CuZn(110) on Mo-ended Mo₃Si(110) (A15 structure)", "family": "metal films on silicides and a germanide", "design": {"metal": "CuZn(110)", "substrate": "Mo3Si(110):Mo"}, "interface": "CuZn(110) on Mo-ended Mo₃Si(110) (A15 structure)", "metal_structure": "caesium chloride", "model": "A clean film on a clean face, at 0 K. It is strained to a common cell with at least six of its atoms to a layer, and never to a smaller one or a multiple of that, even where the two lattices match, so it usually meets the face at many different sites. The work of adhesion is the work to part them, or twice the metal's surface energy if that is less. The contact angle follows from it by the Young–Dupré equation.", "method": "r²SCAN+rVV10 with PAW at 450 eV, in the DFT code. The learned potential PET-MAD searched for the face's reconstruction and the film's placing, and DFT relaxed the lowest that it found, with the ceramic's lower half held and the film's outer layers rigid. There is no dipole correction. Each material's crystal and surface energy, and an insulator's band edges, were calculated once beforehand, and aren't among this design's timed runs.", "check_against_measurements": {"summary": "No measurement of wetting was found for these crystals, so the values are unchecked. On insulating oxides and halides, the same method's changes were 0.73 J/m² off, against 0.84 for predicting none.", "properties": {}}, "known_limit": "The work to part is the strained film's, while the metal's surface energy is the unstrained one. The contact angle, the cap on the work of adhesion and any interface energy therefore mix the two, and may be biased where the strain changes the film's area by over 5%, as it does in this cell. The size of that bias wasn't calculated.", "warnings": ["This face's ending names its highest atoms, or an ionic crystal's highest cation, which needn't make up its whole outer plane.", "The film is perfectly ordered, and none of its elements is let gather at a face. Its contact angle is only formal."], "caution": "Some of these results are doubtful; see the notes after them.", "work_of_adhesion_J_per_m2": 3.23, "work_to_part_J_per_m2": 4.34, "work_to_part_before_sides_relax_J_per_m2": 5.08, "work_to_part_by_PET_MAD_J_per_m2": 3.77, "given_back_as_sides_relax_J_per_m2": {"film": 0.6, "ceramic": 0.14}, "contact_angle_degrees": 0, "metal_surface_energy_J_per_m2": 1.61, "ceramic_surface_energy_mean_of_both_faces_J_per_m2": 3.19, "first_layer_above_highest_ceramic_atom_angstrom": 1.68, "first_layer_to_nearest_ceramic_atom": {"Cu–Mo": {"least_angstrom": 2.59, "mean_angstrom": 2.62, "film_atoms": 3, "film_atoms_near_the_least": 3, "near_means_within_angstrom": 0.35}, "Cu–Si": {"least_angstrom": 4.45, "mean_angstrom": 4.7, "film_atoms": 3, "film_atoms_near_the_least": 2, "near_means_within_angstrom": 0.35}, "Zn–Mo": {"least_angstrom": 2.69, "mean_angstrom": 2.73, "film_atoms": 3, "film_atoms_near_the_least": 3, "near_means_within_angstrom": 0.35}, "Zn–Si": {"least_angstrom": 4.29, "mean_angstrom": 4.59, "film_atoms": 3, "film_atoms_near_the_least": 2, "near_means_within_angstrom": 0.35}}, "in_the_top_angstrom_of_a_cell_of_the_bare_face": "4 Mo", "area_angstrom2": 33.6, "film_principal_strains": [-0.0317, -0.0317], "angle_as_laid_between_film_shortest_in_plane_bond_and_face_shortest_repeat_degrees": 0.0, "k_mesh": [5, 4, 1], "crystals": ["Mo₃Si is indexed in Pm-3n, with a = 4.874 Å, as DFT relaxed it. It started from the Crystallography Open Database's entry 1539541, which PET-MAD relaxed first.", "CuZn is indexed in Pm-3m, with a = 2.906 Å, as DFT relaxed it. It started from the Crystallography Open Database's entry 9008814, which PET-MAD relaxed first."], "structure_relaxed_by_PET_MAD": {"cell_angstrom": [[0.0, -4.874, 0.0], [6.893, 0.0, 0.0], [0.0, 0.0, 28.5]], "elements": ["Mo", "Mo", "Mo", "Mo", "Mo", "Mo", "Si", "Si", "Mo", "Mo", "Mo", "Mo", "Mo", "Mo", "Si", "Si", "Mo", "Mo", "Mo", "Mo", "Mo", "Mo", "Si", "Si", "Zn", "Zn", "Zn", "Cu", "Cu", "Cu", "Zn", "Zn", "Zn", "Cu", "Cu", "Cu", "Zn", "Zn", "Zn", "Cu", "Cu", "Cu", "Zn", "Zn", "Zn", "Cu", "Cu", "Cu"], "positions_angstrom": [[4.246, -2.428, 14.728], [6.088, -0.009, 14.729], [1.72, -1.222, 13.889], [1.72, -3.658, 13.894], [5.996, -2.438, 13.083], [4.341, -4.874, 13.084], [6.899, 0.001, 12.192], [3.438, -2.436, 12.19], [0.868, -2.438, 11.329], [2.576, -4.874, 11.329], [5.17, -1.219, 10.477], [5.17, -3.657, 10.477], [2.585, -2.437, 9.588], [0.862, 0.0, 9.588], [3.446, -4.874, 8.712], [0.001, -2.437, 8.712], [4.4, -2.437, 7.866], [5.939, -4.874, 7.866], [1.723, -1.219, 7.016], [1.724, -3.656, 7.016], [6.116, -2.438, 6.063], [4.223, 0.0, 6.063], [6.809, -0.001, 5.5], [3.53, -2.437, 5.5], [3.381, -4.884, 15.705], [0.061, -7.303, 15.704], [5.166, -8.528, 16.968], [2.433, -7.267, 16.569], [1.008, -4.914, 16.568], [5.167, -6.092, 16.967], [3.926, -7.121, 18.8], [1.705, -8.523, 18.683], [6.381, -5.054, 18.806], [1.709, -6.088, 18.78], [6.362, -7.47, 18.859], [3.941, -4.707, 18.846], [2.843, -5.253, 20.945], [0.546, -6.877, 20.945], [5.141, -8.502, 20.945], [2.843, -7.69, 20.945], [0.545, -4.44, 20.945], [5.141, -6.065, 20.945], [3.992, -6.877, 23.0], [1.694, -8.502, 23.0], [6.29, -5.253, 23.0], [1.694, -6.065, 23.0], [6.29, -7.69, 23.0], [3.992, -4.44, 23.0]]}, "structure_relaxed_by_DFT": {"cell_angstrom": [[0.0, -4.874, 0.0], [6.893, 0.0, 0.0], [0.0, 0.0, 28.5]], "elements": ["Mo", "Mo", "Mo", "Mo", "Mo", "Mo", "Si", "Si", "Mo", "Mo", "Mo", "Mo", "Mo", "Mo", "Si", "Si", "Mo", "Mo", "Mo", "Mo", "Mo", "Mo", "Si", "Si", "Zn", "Zn", "Zn", "Cu", "Cu", "Cu", "Zn", "Zn", "Zn", "Cu", "Cu", "Cu", "Zn", "Zn", "Zn", "Cu", "Cu", "Cu", "Zn", "Zn", "Zn", "Cu", "Cu", "Cu"], "positions_angstrom": [[4.291, -2.428, 14.692], [6.039, -0.002, 14.692], [1.719, -1.216, 13.843], [1.719, -3.653, 13.85], [6.019, -2.435, 13.057], [4.314, -4.87, 13.058], [6.897, 0.003, 12.166], [3.437, -2.436, 12.166], [0.853, -2.436, 11.29], [2.59, -4.873, 11.291], [5.169, -1.218, 10.459], [5.168, -3.655, 10.458], [2.585, -2.437, 9.588], [0.862, 0.0, 9.588], [3.446, -4.874, 8.712], [0.001, -2.437, 8.712], [4.4, -2.437, 7.866], [5.939, -4.874, 7.866], [1.723, -1.219, 7.016], [1.724, -3.656, 7.016], [6.116, -2.438, 6.063], [4.223, 0.0, 6.063], [6.809, -0.001, 5.5], [3.53, -2.437, 5.5], [3.343, -4.881, 15.7], [0.092, -7.296, 15.7], [5.162, -8.524, 16.924], [2.44, -7.28, 16.507], [0.994, -4.898, 16.507], [5.163, -6.088, 16.905], [3.926, -7.136, 18.719], [1.708, -8.521, 18.623], [6.385, -5.035, 18.723], [1.71, -6.085, 18.696], [6.374, -7.449, 18.778], [3.933, -4.723, 18.769], [2.849, -5.255, 20.861], [0.551, -6.88, 20.861], [5.146, -8.505, 20.861], [2.849, -7.692, 20.861], [0.551, -4.443, 20.861], [5.146, -6.068, 20.861], [3.998, -6.88, 22.916], [1.7, -8.505, 22.916], [6.295, -5.255, 22.916], [1.7, -6.068, 22.916], [6.295, -7.692, 22.916], [3.998, -4.443, 22.916]]}, "work_of_adhesion_is_capped": "The calculated work to part is larger than the metal's own work of cohesion, so the work of adhesion is the latter. The work to part is the interface's, and a margin of under about 0.1 J/m² doesn't settle which would break first.", "notes_on_the_results": {"warnings": ["The first layer's atoms have moved sideways against one another by 0.5 Å in rms, so that layer has turned or rearranged under the rest of the film, and the results are for that structure. In PET-MAD this placing takes 3.77 J/m² to part, against a median of 3.77 for all 16."]}, "run_times": ["search of a film's placings with PET-MAD (48 atoms): 65 s on 16 vCPUs (AMD EPYC).", "r²SCAN+rVV10 relaxation of a slab, 5 runs (24 to 48 atoms): 22 to 700 s each on 16 vCPUs (AMD EPYC, Intel Xeon)."]}